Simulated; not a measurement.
{"formula": "ScSb3Te6", "space_group": "R-3m", "property": "effective masses", "method": {"name": "r²SCAN+rVV10 without spin–orbit coupling or phonons, as the bare bands' conductivity masses, averaged over each edge's carriers at 300 K", "program": "The DFT code and BoltzTraP2 26.3.1", "known_error": "In our tests against HSE06 with spin–orbit coupling, r²SCAN's mean masses were 8% off for the electrons of 12 semiconductors and 13% off for the holes of nine, which were mostly too light."}, "notes": ["A carrier's mass is the harmonic mean over directions.", "The distance to the next band is the least at one k-point, among the states within 0.1 eV of the edge.", "Spin–orbit coupling on its heavy atoms can change the masses markedly.", "Coordinates of k are in the reciprocal axes of the conventional cell.", "The remaining notes are on the crystal's structure and ground state.", "Without spin–orbit coupling, a narrow gap in r²SCAN+rVV10 of a compound of Sb, Te, Hg or Tl can be too wide as well as too narrow."], "structure": {"cell": {"a": 8.486, "c": 31.159}, "sites": [["Sc", "6c", 0, 0, 0.3897], ["Sb", "18h", 0.166, 0.834, 0.9348], ["Te", "3a", 0, 0, 0], ["Te", "6c", 0, 0, 0.2133], ["Te", "9e", 0.5, 0, 0], ["Te", "18h", 0.1575, 0.8425, 0.5524]], "relaxed_in": "r²SCAN+rVV10", "starting_structure": "an ordered model of a disordered alloy, made by putting other elements into a structure from the Materials Project or the Crystallography Open Database and relaxing it with the learned potential PET-OMat"}, "values": {"electron_mass_mₑ": 0.58, "electron_masses_by_direction_mₑ": {"in the ab plane": 0.4, "along c": 5.8}, "electron_density_of_states_mass_mₑ": 1.3, "effective_density_of_conduction_states_at_300_K_per_cm3": 3.8e+19, "conduction_bottom_at": "Γ", "distance_to_the_next_conduction_band_eV": 0.0, "hole_mass_mₑ": 0.54, "hole_masses_by_direction_mₑ": {"in the ab plane": 0.46, "along c": 0.79}, "hole_density_of_states_mass_mₑ": 1.2, "effective_density_of_valence_states_at_300_K_per_cm3": 3.4e+19, "valence_top_at": "zone-boundary point k = (0, 0.5, 1)", "distance_to_the_next_valence_band_eV": 0.15}, "ground_state": {"method": "r²SCAN+rVV10", "program": "dft", "energy_above_hull_meV_per_atom": 8, "magnetic_order": "none"}, "notes_on_the_results": {"notes": ["Two bands meet at the conduction bottom."]}, "run_times": {"this_property": ["r²SCAN+rVV10 single point with band energies, 6 runs (20 atoms, 49 k-points): from 10 s (bands at 16 k-points) to 88 s (bands at 320 k-points) on 16 vCPUs (AMD EPYC), summing to 4.8 min.", "BoltzTraP2, band interpolation and Boltzmann transport (20 atoms, 8 bands, 616 irreducible k-points): 9 s on 4 vCPUs (Intel Xeon).", "Together these used 77 vCPU-minutes."]}}